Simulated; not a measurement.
{"material": "amorphous Fe₄₈Co₂₂Si₁₉P₁₁", "nominal_atomic_percent": {"Co": 22.0, "Fe": 48.0, "P": 11.0, "Si": 19.0}, "how_its_cells_were_made": "The learned potential PET-OMat-S 1.0 cooled 4 melts of about 100 atoms (starting temperature 1700 to 1800 K) at 19 to 55 K/ps, with its pressure corrected to DFT's, to 45% of their starting temperature, and then to 300 K in a few ps. VASP, in r²SCAN at one k-point, with collinear spin from a ferromagnetic start, then relaxed each glass's atoms and volume at 0 K. So fast a quench leaves more disorder than a real glass has, and the composition may really crystallise or unmix.", "cell": "Number 2 of 4. One cell's values scatter about the glass's.", "atoms_in_the_cell": {"Co": 23, "Fe": 49, "P": 11, "Si": 19}, "structure": {"method": "A learned potential's quench, relaxed in r²SCAN by VASP.", "cubic_cell_side_angstrom": 10.541, "positions_angstrom": {"Co": [[0.47, 5.41, 4.05], [5.62, 3.35, 0.16], [5.28, 1.55, 4.31], [10.52, 8.99, 4.3], [10.15, 7.77, 6.59], [0.79, 7.6, 8.85], [1.8, 1.59, 6.57], [9.65, 8.84, 0.14], [6.89, 3.76, 8.48], [5.21, 5.44, 9.08], [5.74, 9.22, 1.3], [7.1, 8.46, 3.39], [5.3, 1.67, 8.76], [9.11, 6.87, 4.13], [4.36, 7.45, 10.47], [1.92, 6.19, 0.38], [8.75, 4.08, 3.61], [2.29, 5.25, 2.75], [3.37, 7.39, 4.34], [1.98, 8.93, 2.88], [0.26, 7.2, 2.17], [4.21, 0.48, 6.57], [2.28, 9.79, 5.14]], "Fe": [[4.67, 1.04, 2.1], [0.95, 1.88, 1.24], [0.89, 0.99, 3.81], [2.81, 2.83, 2.88], [6.32, 3.74, 4.37], [4.13, 3.3, 5.63], [9.39, 5.34, 8.08], [10.36, 4.78, 1.52], [1.42, 2.26, 9.25], [7.94, 5.11, 10.22], [1.8, 3.58, 5.11], [9.82, 3.39, 9.99], [8.66, 0.05, 3.73], [9.35, 1.85, 2.22], [5.77, 7.5, 5.33], [7.97, 6.57, 6.28], [6.96, 2.11, 2.26], [7.88, 0.07, 9.11], [6.21, 2.24, 6.47], [0.12, 10.2, 1.87], [5.47, 7.07, 2.51], [10.26, 0.99, 7.91], [1.09, 5.69, 6.75], [8.0, 10.36, 1.23], [4.37, 9.37, 3.37], [3.4, 3.81, 9.55], [7.74, 2.13, 10.37], [2.44, 7.74, 6.77], [4.47, 5.27, 3.92], [5.12, 9.66, 9.15], [6.38, 10.08, 5.3], [3.56, 5.64, 6.24], [7.25, 8.66, 7.45], [1.49, 9.86, 7.52], [8.33, 0.57, 6.44], [4.08, 5.12, 1.08], [3.56, 9.78, 0.53], [7.84, 7.24, 1.23], [4.95, 7.53, 7.75], [9.95, 2.23, 5.23], [3.29, 1.75, 0.31], [5.97, 5.12, 6.32], [0.99, 4.82, 9.18], [8.63, 7.44, 8.95], [1.34, 10.34, 9.92], [8.12, 3.65, 6.16], [0.06, 3.38, 7.29], [6.58, 4.86, 2.09], [2.92, 6.15, 8.65]], "P": [[7.05, 6.09, 8.21], [9.64, 5.09, 5.63], [6.44, 0.01, 3.04], [1.24, 7.33, 4.78], [8.32, 3.75, 1.39], [0.11, 0.06, 5.75], [4.17, 8.95, 5.9], [4.79, 3.61, 7.82], [9.14, 8.59, 2.55], [6.05, 6.16, 0.42], [6.22, 0.16, 7.47]], "Si": [[2.52, 0.45, 2.28], [1.93, 3.88, 0.75], [10.07, 6.46, 10.5], [5.83, 0.79, 0.2], [2.93, 8.6, 9.0], [7.72, 1.97, 4.51], [1.41, 8.41, 0.59], [4.96, 3.31, 2.45], [8.5, 2.37, 8.12], [8.39, 8.77, 5.33], [0.45, 3.27, 3.21], [2.38, 3.75, 7.45], [7.02, 8.64, 10.06], [9.82, 9.34, 8.37], [3.18, 0.77, 8.61], [7.05, 5.97, 4.03], [9.83, 0.85, 10.39], [3.09, 1.33, 4.69], [3.22, 7.34, 1.97]]}}, "density": {"method": "The volume that VASP's r²SCAN gave after the learned potential's quench.", "known_error": "Against 31 measured amorphous metals it was 3% high on average, and its root-mean-square error in a change was 9%.", "g_per_cm3": 7.04}}